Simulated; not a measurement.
{"material": "amorphous SiO₂/largely crystalline HfO₂ with an oxide layer of 75% Ta and 25% Ba", "family": "dipole layers between amorphous silica and largely crystalline hafnia", "design": {"dopant": "Ta", "codopant": "Ba", "share": 25}, "added_cations_1e14_per_cm2": {"Ba": 1.81, "Ta": 5.44}, "method": "Learned potentials made this structure. NEP89 quenched the two films, and PET-MAD relaxed them, and then, with every mass set to 25 u, melted the middle of the stack at 5000 K, held it at 3200 K for 4.5 ps, cooled it to 1400 K in 9 ps and then to 100 K, and relaxed it. r²SCAN at 500 eV (PAW, Γ point, dipole correction) then relaxed it for up to 12 steps, towards 0.12 eV/Å. Atoms tagged 0 stayed where the potentials put them, and those tagged 2 moved as one body. The undoped stacks' and crystalline oxides' values were calculated beforehand in the DFT code, with the same PAW files. A threshold shift is the vacuum step of a blank, which is the same stack with a layer of HfO₂, less this stack's.", "check_against_measurements": "This method missed its check: for six elements, differences between mean shifts were 0.32 V off, where 0.25 was allowed and predicting no change gives 0.44. That supports a large change's direction, and not its size. The other quantities are unchecked. No measured shift was compared for Ba.", "limits": "There is no silicon channel, gate metal or fixed charge, and the layer was put at the interface by hand. The potentials have no explicit long-range electrostatics. PET-MAD's energies favour large dipoles more than r²SCAN's do, so it probably exaggerates differences between layers. The slab's free faces can set its gap. The melt's height is fixed by an assumed volume for each oxide, which the added thickness mostly repeats.", "note": "This is one small glass. Its step scatters from glass to glass by 0.6 to 1.2 V, depending on the layer, so only the mean of many is a prediction. A state's shares are as the DFT code divides it among the atoms, and another division would give other shares.", "zero_of_the_shifts": "The blank only adds HfO₂ to HfO₂, which should shift nothing, yet its vacuum step lies 0.26 ± 0.05 V from that of the stack with no layer, for an unknown cause. So the zero of these shifts is unsure by about that much, and those from the blank were mostly more negative than the measured ones.", "threshold_shift_of_all_cells_V": {"mean": -0.51, "standard_error": 0.082, "cells": 127, "mean_from_the_stack_with_no_layer": -0.246}, "r2SCAN": {"vacuum_step_hafnia_less_silica_eV": -0.983, "slab_gap_eV": 4.414, "highest_filled_state_shares": {"O": 0.95, "Si": 0.0, "Hf": 0.03, "Ta": 0.02, "Ba": 0.0}, "lowest_empty_state_shares": {"O": 0.4, "Si": 0.0, "Hf": 0.59, "Ta": 0.01, "Ba": 0.0}, "threshold_shift_V": 0.249, "largest_force_left_eV_per_angstrom": 0.113, "dopants": {"Ba": {"effective_coordination_number": 5.28, "oxygen_bond_angstrom": 2.747, "share_of_its_oxygens_on_Si": 0.27, "share_of_its_oxygens_on_Hf": 0.64}, "Ta": {"effective_coordination_number": 4.87, "oxygen_bond_angstrom": 1.922, "share_of_its_oxygens_on_Si": 0.32, "share_of_its_oxygens_on_Hf": 0.4}}, "Si_O_Si_bridges": 44, "oxygens_on_one_Si": 8, "O_O_bonds": 0}, "structure_from_the_learned_potentials": {"cell_angstrom": [10.5, 10.5, 30.0], "elements": "O O Si O O O O O O O Si O O O Si Si O O Si Si O O Si Si O O Si O Si Si O Si Si Si Si Si O Si Si O Si O Si O O O O O Si O O O O O O Si O O O O O O O Si O O Si O O O O O O Hf Hf Hf O O O Hf O O O O O Hf O O O Hf Hf Hf O O O Hf O O O O O Hf O O O O O O O Hf O O O O Hf O Hf O O Hf Hf O O O Hf O O O O O Hf O Hf Hf Hf Hf O Hf O O O Hf O Hf O O O O Ta O O O O O O Ta Ta Ba Ta O O O Ba O Ta O O O Ta", "tags": "1010001011010010111101101000001110001111111110101111000010000010000101112211222121112211111212222121121221212212111112122111222222211112111222211111111111111111111111111", "positions_angstrom": [[8.436, 8.847, 10.247], [10.096, 2.97, 6.258], [0.796, 0.093, 11.563], [10.276, 7.886, 8.381], [8.275, 9.634, 7.738], [0.673, 5.413, 7.5], [8.51, 5.688, 10.17], [6.567, 9.819, 5.593], [1.167, 6.198, 9.935], [0.667, 1.695, 11.694], [7.968, 6.648, 6.607], [6.604, 5.734, 13.368], [10.433, 0.871, 7.802], [6.603, 4.826, 8.599], [6.487, 7.361, 13.416], [10.237, 1.318, 6.248], [7.519, 0.197, 17.392], [9.831, 3.773, 11.361], [6.252, 0.808, 13.115], [2.232, 5.325, 10.814], [8.426, 7.992, 5.751], [3.431, 1.976, 11.228], [3.386, 1.041, 12.544], [3.906, 7.888, 8.157], [3.294, 6.366, 11.447], [9.047, 0.356, 5.623], [1.273, 0.52, 8.633], [5.052, 3.951, 6.777], [8.095, 9.594, 6.125], [8.754, 8.41, 8.69], [7.415, 3.624, 10.54], [4.642, 7.175, 11.048], [3.119, 2.66, 9.809], [2.573, 0.771, 6.094], [4.541, 2.48, 7.228], [5.128, 10.182, 6.258], [9.973, 9.802, 12.149], [0.529, 3.216, 12.222], [8.398, 9.343, 11.814], [7.878, 8.156, 12.854], [6.938, 5.159, 10.11], [5.264, 7.86, 12.403], [9.572, 3.718, 14.769], [2.952, 4.266, 9.828], [1.674, 4.35, 11.999], [2.347, 10.496, 7.529], [6.162, 2.398, 13.218], [4.578, 6.407, 8.008], [8.953, 4.093, 10.105], [9.819, 5.298, 15.102], [5.799, 6.093, 10.689], [7.42, 0.114, 12.172], [7.896, 7.128, 8.176], [5.435, 1.147, 6.94], [3.135, 2.264, 6.432], [9.962, 4.317, 7.22], [6.458, 0.2, 14.675], [4.354, 2.448, 8.835], [2.32, 7.533, 7.918], [6.473, 6.124, 6.25], [8.878, 5.3, 6.497], [1.109, 0.936, 5.413], [4.264, 8.17, 9.773], [0.96, 6.769, 8.393], [9.624, 3.639, 8.667], [4.681, 8.892, 7.143], [5.628, 5.337, 7.4], [1.814, 1.963, 9.168], [3.78, 10.468, 5.334], [0.979, 10.157, 9.983], [0.21, 3.116, 13.784], [2.203, 10.337, 12.387], [5.86, 5.669, 22.655], [7.115, 2.167, 24.237], [8.711, 3.927, 19.627], [6.138, 2.155, 20.502], [8.583, 5.671, 22.842], [5.861, 2.168, 22.655], [5.823, 0.418, 24.612], [3.537, 7.536, 19.122], [5.821, 7.424, 24.611], [9.987, 0.487, 20.882], [2.154, 2.048, 18.743], [6.32, 5.245, 15.991], [0.568, 3.92, 24.603], [9.699, 7.419, 23.13], [4.836, 9.226, 19.111], [9.607, 9.127, 19.086], [4.723, 4.088, 20.692], [3.552, 0.37, 19.237], [8.852, 0.593, 18.996], [7.117, 9.166, 24.237], [7.251, 0.248, 20.352], [3.335, 2.17, 22.851], [5.864, 9.164, 22.653], [9.698, 3.919, 23.129], [0.569, 0.419, 24.604], [7.605, 5.472, 19.013], [8.585, 9.168, 22.843], [2.035, 3.842, 20.614], [10.266, 0.526, 17.384], [4.447, 7.422, 23.141], [10.083, 2.368, 19.053], [8.265, 7.417, 24.66], [3.01, 3.919, 24.663], [5.169, 6.12, 18.657], [5.822, 3.922, 24.612], [2.051, 0.38, 20.698], [8.262, 3.919, 24.655], [1.86, 9.168, 24.237], [2.03, 7.546, 20.631], [0.568, 7.419, 24.604], [2.553, 5.727, 18.989], [10.091, 5.509, 19.34], [6.119, 5.696, 20.465], [3.714, 3.743, 16.982], [0.938, 2.123, 20.602], [0.611, 5.663, 22.647], [7.228, 3.922, 20.994], [1.861, 5.667, 24.235], [7.117, 5.669, 24.236], [10.031, 7.434, 20.965], [2.263, 9.233, 18.75], [10.02, 3.772, 21.136], [9.698, 0.42, 23.131], [3.333, 9.172, 22.851], [3.009, 0.42, 24.666], [3.334, 5.671, 22.849], [0.608, 2.167, 22.649], [8.264, 0.418, 24.658], [4.449, 0.42, 23.142], [1.926, 1.865, 16.022], [8.864, 7.162, 19.118], [0.771, 9.174, 20.417], [6.097, 9.143, 20.626], [4.45, 3.922, 23.14], [4.703, 7.347, 20.952], [3.4, 3.806, 18.998], [4.736, 0.443, 21.018], [0.61, 9.164, 22.649], [8.581, 2.168, 22.843], [1.862, 2.169, 24.235], [3.007, 7.419, 24.664], [1.091, 5.713, 20.582], [1.913, 4.791, 15.11], [1.351, 7.442, 15.724], [6.204, 2.687, 15.941], [4.442, 0.422, 17.017], [6.326, 4.076, 14.38], [9.834, 6.901, 17.301], [7.276, 7.533, 20.483], [4.153, 7.644, 16.962], [7.586, 2.328, 19.034], [4.788, 0.22, 12.665], [3.115, 1.877, 13.871], [3.053, 3.397, 15.27], [6.117, 0.93, 16.402], [2.888, 9.425, 15.513], [0.627, 5.868, 16.336], [7.296, 7.774, 17.622], [0.896, 4.208, 17.422], [4.436, 4.168, 14.226], [8.964, 8.909, 15.9], [9.61, 2.788, 16.086], [0.58, 2.251, 17.224], [4.732, 2.121, 19.081], [6.258, 7.758, 14.989], [8.162, 3.626, 14.084], [5.868, 6.846, 16.865]]}, "structure_after_r2SCAN": {"cell_angstrom": [10.5, 10.5, 30.0], "elements": "O O Si O O O O O O O Si O O O Si Si O O Si Si O O Si Si O O Si O Si Si O Si Si Si Si Si O Si Si O Si O Si O O O O O Si O O O O O O Si O O O O O O O Si O O Si O O O O O O Hf Hf Hf O O O Hf O O O O O Hf O O O Hf Hf Hf O O O Hf O O O O O Hf O O O O O O O Hf O O O O Hf O Hf O O Hf Hf O O O Hf O O O O O Hf O Hf Hf Hf Hf O Hf O O O Hf O Hf O O O O Ta O O O O O O Ta Ta Ba Ta O O O Ba O Ta O O O Ta", "tags": "1010001011010010111101101000001110001111111110101111000010000010000101112211222121112211111212222121121221212212111112122111222222211112111222211111111111111111111111111", "positions_angstrom": [[8.512, 8.854, 10.23], [10.096, 2.97, 6.258], [0.922, 0.052, 11.548], [10.276, 7.886, 8.381], [8.275, 9.634, 7.738], [0.673, 5.413, 7.5], [8.527, 5.669, 10.176], [6.567, 9.819, 5.593], [1.158, 6.217, 9.935], [0.714, 1.637, 11.666], [7.968, 6.648, 6.607], [6.832, 5.731, 13.146], [10.433, 0.871, 7.802], [6.603, 4.826, 8.599], [6.61, 7.324, 13.278], [10.237, 1.318, 6.248], [7.744, 0.218, 17.147], [9.871, 3.701, 11.328], [6.4, 0.812, 12.944], [2.252, 5.34, 10.762], [8.426, 7.992, 5.751], [3.432, 2.05, 11.168], [3.562, 1.053, 12.412], [3.906, 7.888, 8.157], [3.305, 6.379, 11.42], [9.047, 0.356, 5.623], [1.273, 0.52, 8.633], [5.052, 3.951, 6.777], [8.095, 9.594, 6.125], [8.754, 8.41, 8.69], [7.424, 3.612, 10.531], [4.66, 7.165, 11.004], [3.095, 2.707, 9.752], [2.573, 0.771, 6.094], [4.541, 2.48, 7.228], [5.128, 10.182, 6.258], [10.127, 9.724, 12.153], [0.601, 3.17, 12.158], [8.542, 9.335, 11.783], [7.973, 8.167, 12.787], [6.955, 5.143, 10.108], [5.323, 7.85, 12.341], [9.738, 3.779, 14.642], [2.95, 4.316, 9.725], [1.723, 4.315, 11.904], [2.347, 10.496, 7.529], [6.356, 2.395, 13.013], [4.578, 6.407, 8.008], [8.964, 4.072, 10.113], [10.045, 5.373, 14.821], [5.788, 6.068, 10.644], [7.621, 0.143, 12.072], [7.896, 7.128, 8.176], [5.435, 1.147, 6.94], [3.135, 2.264, 6.432], [9.962, 4.317, 7.22], [6.518, 0.187, 14.496], [4.354, 2.448, 8.835], [2.32, 7.533, 7.918], [6.473, 6.124, 6.25], [8.878, 5.3, 6.497], [1.109, 0.936, 5.413], [4.28, 8.184, 9.758], [0.96, 6.769, 8.393], [9.624, 3.639, 8.667], [4.681, 8.892, 7.143], [5.628, 5.337, 7.4], [1.79, 1.986, 9.138], [3.78, 10.468, 5.334], [1.051, 10.124, 9.964], [0.397, 3.091, 13.736], [2.366, 10.348, 12.316], [6.226, 5.706, 22.343], [7.481, 2.204, 23.925], [9.036, 3.975, 19.324], [6.456, 2.188, 20.183], [8.949, 5.708, 22.53], [6.226, 2.205, 22.343], [6.189, 0.456, 24.3], [3.832, 7.542, 18.878], [6.187, 7.461, 24.299], [10.328, 0.518, 20.572], [2.473, 2.136, 18.428], [6.663, 5.202, 15.777], [0.934, 3.957, 24.291], [10.065, 7.457, 22.818], [5.138, 9.235, 18.812], [9.919, 9.177, 18.753], [5.086, 4.054, 20.422], [3.852, 0.382, 18.885], [9.164, 0.644, 18.709], [7.483, 9.203, 23.925], [7.578, 0.278, 20.053], [3.701, 2.208, 22.539], [6.229, 9.202, 22.341], [10.063, 3.957, 22.817], [0.935, 0.456, 24.292], [7.921, 5.515, 18.701], [8.951, 9.206, 22.531], [2.408, 3.874, 20.33], [10.512, 0.639, 17.065], [4.813, 7.46, 22.829], [10.41, 2.418, 18.799], [8.63, 7.455, 24.348], [3.375, 3.957, 24.351], [5.439, 6.009, 18.432], [6.187, 3.959, 24.3], [2.383, 0.427, 20.372], [8.628, 3.957, 24.343], [2.226, 9.206, 23.925], [2.35, 7.557, 20.379], [0.933, 7.457, 24.292], [2.842, 5.745, 18.704], [10.4, 5.558, 19.032], [6.48, 5.726, 20.189], [4.004, 3.848, 16.693], [1.295, 2.165, 20.303], [0.977, 5.701, 22.335], [7.585, 3.966, 20.702], [2.227, 5.704, 23.923], [7.482, 5.707, 23.924], [10.357, 7.482, 20.646], [2.552, 9.224, 18.506], [10.389, 3.847, 20.82], [10.064, 0.458, 22.819], [3.698, 9.209, 22.539], [3.374, 0.457, 24.354], [3.699, 5.708, 22.537], [0.974, 2.205, 22.337], [8.63, 0.455, 24.346], [4.815, 0.458, 22.83], [2.133, 2.027, 15.731], [9.193, 7.206, 18.814], [1.106, 9.206, 20.109], [6.416, 9.184, 20.311], [4.815, 3.959, 22.828], [5.048, 7.376, 20.661], [3.769, 3.867, 18.729], [5.07, 0.495, 20.686], [0.976, 9.202, 22.337], [8.947, 2.206, 22.531], [2.228, 2.206, 23.923], [3.373, 7.457, 24.352], [1.403, 5.724, 20.276], [2.228, 4.95, 14.762], [1.556, 7.588, 15.255], [6.362, 2.68, 15.684], [4.597, 0.363, 16.742], [6.537, 4.048, 14.166], [10.197, 6.988, 17.012], [7.597, 7.574, 20.163], [4.423, 7.538, 16.78], [7.912, 2.371, 18.745], [4.968, 0.226, 12.38], [3.478, 1.87, 13.76], [3.302, 3.495, 15.016], [6.286, 0.944, 16.234], [3.657, 9.016, 14.864], [0.929, 5.988, 15.944], [7.593, 7.773, 17.317], [1.171, 4.333, 17.059], [4.666, 4.245, 13.918], [9.505, 9.076, 15.722], [9.726, 2.956, 16.023], [0.843, 2.385, 16.972], [5.103, 2.127, 18.691], [6.247, 7.706, 14.816], [8.38, 3.634, 13.864], [6.176, 6.768, 16.675]]}, "run_times": ["melt and quench of 2 cells with the learned potential PET-MAD, 64 runs (169 atoms): 2,035 to 5,130 s each on 4 vCPUs (AMD EPYC, Intel Xeon).", "r²SCAN relaxation, 128 runs (169 atoms): 124 to 1,449 s each on 16 vCPUs (AMD EPYC, Intel Xeon).", "HSE06 single point, 4 runs (169 atoms): 440 to 736 s each on 16 vCPUs (AMD EPYC, Intel Xeon)."]}